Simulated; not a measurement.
{"formula": "Ca5Sb2Te2", "space_group": "Cmce", "property": "Mössbauer parameters", "of": {"nucleus": "121Sb"}, "method": {"name": "r²SCAN+rVV10", "program": "dft", "known_error": "In our tests its isomer shifts missed 16 measured ones by 0.5 mm/s on average, and its quadrupole couplings missed 83 measured ones of various elements, three of them Sb's, by 10% in the median."}, "notes": ["The parameters are for atoms at rest. Velocities are for the γ ray of 37.13 keV. The coupling is eQVzz, for the ground level's tabulated quadrupole moment Q of −543 mb (Stone, IAEA, INDC(NDS)-0833, 2021).", "The isomer shift is against InSb, from the density at the nucleus by a straight line that is fitted to the measured shifts of 16 sites. In our tests that line put InSb itself at +0.47 mm/s, and not at zero. How well it ranks similar crystals hasn't been tested.", "Spin–orbit coupling is left out, which can move the gradients at and beside Sb and Te. In our tests it moved some heavy elements' by next to nothing, and Bi's in Bi₂Se₃ by over half.", "The remaining notes are on the crystal's structure and ground state.", "Without spin–orbit coupling, a narrow gap in r²SCAN+rVV10 of a compound of Sb, Te, Hg or Tl can be too wide as well as too narrow.", "With spin–orbit coupling a gap in r²SCAN+rVV10 is usually too narrow, so it needn't be nearer the real one than the gap without."], "structure": {"cell": {"a": 15.425, "b": 8.492, "c": 8.535}, "sites": [["Ca", "4a", 0, 0, 0], ["Ca", "16g", 0.128, 0.1533, 0.3506], ["Sb", "8f", 0, 0.1542, 0.6547], ["Te", "8d", 0.2039, 0, 0]], "relaxed_in": "r²SCAN+rVV10", "starting_structure": "a calculated one from the Alexandria database"}, "values": {"sites": {"Sb": {"isomer_shift_mm_per_s": 1.57, "quadrupole_coupling_mm_per_s": 1.88, "Vzz_1e21_V_per_m2": -4.28, "asymmetry": 0.36, "Vzz_axis": "at 40° to its shortest bond (to Ca)"}}}, "ground_state": {"method": "r²SCAN+rVV10", "program": "dft", "energy_above_hull_meV_per_atom": 33, "magnetic_order": "none"}, "notes_on_the_results": {"notes": ["By Löwdin's projections, Sb's valence shell holds 1.56 s and 4.25 p electrons, of which the p orbital along the axis of Vzz holds 1.40 electrons, and the two across it 1.43 each on average. These counts move charge from anions to cations, so they compare only between sites with like neighbours, and to about 0.03 electron. In our tests an imbalance of under 0.2 electron followed the gradient poorly. In a few test crystals an s electron was worth about −19 mm/s of shift, and a p electron +1."]}, "run_times": {"this_property": ["r²SCAN+rVV10 single point with electric field gradients (18 atoms, 72 k-points): 18 s on 16 vCPUs (AMD EPYC).", "r²SCAN+rVV10 single point (18 atoms, 72 k-points): 18 s on 16 vCPUs (AMD EPYC).", "Together these used 9.6 vCPU-minutes."]}}